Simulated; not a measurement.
{"formula": "V12Fe3Co", "space_group": "Pmmm", "property": "relaxed structure and formation energy", "method": {"name": "r²SCAN", "program": "dft", "known_error": "On magnetic metals in our tests, it missed measured formation enthalpies by 0.08 eV per atom and volumes by 2% on average. Its competing phases and elements may have used any of our builds. Put on one zero, their energies agreed within 0.13 meV per atom in nine of ten, but about one magnetic run in fifty ended in another state."}, "notes": ["A learned potential took the relaxation's first steps, and DFT finished it. No distortion of lower symmetry was looked for, except any that an order of spins or orbitals brings, so the crystal may be unstable against one.", "The hull is built from a list of measured and predicted phases of these elements, in the same method. Most of those were relaxed by a learned potential and then loosely by DFT, which in a few left the potential's cell as it was.", "In our tests the cohesive energies of 22 transition metals missed by 0.4 eV per atom on average, and a compound carries its elements' errors in proportion.", "The states at the Fermi level are averaged over about 0.1 eV.", "A label such as V1 counts that element's sites, in the structure's order.", "The formation energy is relative to bcc V, ferromagnetic bcc Fe and ferromagnetic fcc Co (lower in r²SCAN than its usual form).", "Our list of phases has no other structure of this formula, so none was compared.", "r²SCAN puts the magnetic metals Cr, Fe and Co too low in energy beside many of their compounds, so one that has been made can seem unstable, most of all where that element is among its competing phases. In our tests, the formation energies of CoSb, Co₂P, Zr₂Co, HfCo₂, FeGe, FeSi and Cr₃Si lay about 0.1 to 0.2 eV per atom above measured ones, but those of Pt's alloys with Cr or Fe (CrPt₃, FePt, FePt₃ and Fe₃Pt) lay about as far below.", "r²SCAN can give a metal moments that are too large, or that the real one lacks, and can choose the wrong order."], "values": {"formation_energy_eV_per_atom": -0.094, "energy_above_hull_meV_per_atom": 10, "cohesive_energy_eV_per_atom": 4.77, "band_gap_eV": 0.0, "states_at_fermi_level_per_eV_per_atom": 0.72, "unenhanced_sommerfeld_coefficient_mJ_per_K2_per_mol_of_atoms": 1.69, "density_g_per_cm3": 7.0, "volume_Å3_per_atom": 12.43, "magnetic_order": "antiferromagnetic", "kind_of_order_is_decided_in_this_method": true, "net_moment_μB_per_formula_unit": 0.0, "dimensions_of_bonding": 3, "is_polar": false, "nearest_neighbours_Å": {"V–V": 2.3, "V–Fe": 2.58, "V–Co": 2.59}, "neighbours": {"V1 and V3": "10 V (2 at 2.31 to 2.34 and 8 at 2.84 Å) and 4 Fe at 2.59 to 2.60 Å", "V2 and V4": "10 V (2 at 2.30 to 2.32 and 8 at 2.83 to 2.84 Å), 2 Fe at 2.58 to 2.59 Å and 2 Co at 2.59 Å", "V5": "10 V (2 at 2.31 to 2.32 and 8 at 2.83 to 2.84 Å), 1 Co at 2.59 Å and 3 Fe (2 at 2.59 and 1 at 2.60 Å)", "Fe1 and Fe2": "12 V at 2.58 to 2.60 Å [icosahedron]", "Co": "12 V at 2.59 Å [icosahedron]"}, "lowest_mixture_of_other_formulas": [{"formula": "V3Fe", "space_group": "P4/mmm", "share_of_atoms": 0.75, "formation_energy_eV_per_atom": -0.085, "structure_is_by_analogy": true}, {"formula": "V3Co", "space_group": "Pm-3n", "share_of_atoms": 0.25, "formation_energy_eV_per_atom": -0.16, "structure_is_from": "the Materials Project"}], "energy_above_that_mixture_meV_per_atom": 10}, "structure": {"cell": {"a": 4.632, "b": 4.632, "c": 9.268}, "sites": [["V", "2i", 0.25, 0, 0], ["V", "2j", 0.2498, 0, 0.5], ["V", "2r", 0, 0.5, 0.126], ["V", "2r", 0, 0.5, 0.3757], ["V", "4v", 0.5, 0.2494, 0.2505], ["Fe", "1f", 0.5, 0.5, 0], ["Fe", "2q", 0, 0, 0.2509], ["Co", "1h", 0.5, 0.5, 0.5]], "relaxed_in": "r²SCAN", "before_relaxation": {"source": "a guess, made by putting other elements into another crystal's structure, and relaxing or resizing it with learned potentials", "space_group": "Pmmm", "cell": {"a": 4.622, "b": 4.622, "c": 9.247}, "sites": [["V", "2i", 0.2502, 0, 0], ["V", "2j", 0.249, 0, 0.5], ["V", "2r", 0, 0.5, 0.1257], ["V", "2r", 0, 0.5, 0.3753], ["V", "4v", 0.5, 0.2496, 0.2493], ["Fe", "1f", 0.5, 0.5, 0], ["Fe", "2q", 0, 0, 0.25], ["Co", "1h", 0.5, 0.5, 0.5]]}}, "notes_on_the_results": {"notes": ["The relaxed crystal is itself among the listed phases, one built by analogy with a form of V₁₂CoAl₃."]}, "run_times": {"relaxation_and_ground_state": ["The learned potential PET-OMat, first guess at the structure, which DFT may not use (16 atoms): 9 s on 4 vCPUs (AMD EPYC).", "r²SCAN single point, 2 runs (16 atoms): 19 s (216 k-points, light settings) and 22 s (48 k-points, spin-polarised) on 4 vCPUs (AMD EPYC).", "r²SCAN single point, 26 runs: from 13 s (16 atoms, 216 k-points, spin-polarised, light settings) to 94 s (32 atoms, 224 k-points, spin-polarised) on 16 vCPUs, summing to 10 min.", "r²SCAN relaxation, 4 runs: from 13 s (16 atoms, 180 k-points, 5 steps) to 3.2 min (32 atoms, 224 k-points, spin-polarised, 8 steps) on 16 vCPUs (AMD EPYC), summing to 4.6 min.", "r²SCAN single point (16 atoms, 196 k-points, spin-polarised, light settings): 47 s on 16 vCPUs (AMD EPYC).", "r²SCAN single point with band energies (32 atoms, 224 k-points, bands at 134 k-points, spin-polarised): 3.3 min on 16 vCPUs (Intel Xeon).", "Together these used 5.1 vCPU-hours."]}}